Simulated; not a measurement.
{"material": "anatase TiO₂ with 1 Si for Ti in 8 formula units, as a (001) film at 0% biaxial strain", "wanted": "its permittivity, soft modes and gap, as a capacitor's dielectric", "series": ["anatase TiO₂ with 1 M for Ti in 8 formula units, as a (001) film at 0% biaxial strain: M changes", "anatase TiO₂ with 1 Si for Ti in 8 formula units, as a (001) film under biaxial strain: the strain changes", "anatase TiO₂ with 1 Si for Ti in 8 formula units, as a (hkl) film at 0% biaxial strain: the film's plane changes"], "method": "Plane-wave PAW DFT in VASP 6.6.1 (a patched build, r10), at 0 K and without spin, in a neutral periodic cell, Ti₇SiO₁₆. It has a cutoff of 600 eV, mostly the GW potentials, a correction for Pulay stress, and 8 k-points, moved a quarter of a step off Γ. The learned potential PET-MAD searched for distortions from 33 shaken starts, and PBEsol relaxed its lowest minimum. Each functional relaxed the atoms and the lattice itself, and went on downhill wherever a vibration at Γ was unstable, alone or with a strain, whose stiffness was taken from the learned potential. So only distortions with this cell's period were tried. The film is a bulk cell with no surfaces, which can stretch and shear out of its plane. Its strain is counted from the stress-free cell's lattice in the same functional, with the shear that its dopants' order gives it, and is positive in tension. Force constants are by central differences: along all 69 directions in PBEsol, and along the soft and polar ones (14 in r²SCAN+rVV10 and 14 in the LDA) in the others, with PBEsol's between the rest. Optical permittivities and Born charges are by perturbation theory, which VASP doesn't have for meta-GGAs. So each permittivity that is labelled r²SCAN+rVV10 has that functional's structure and forces, but PBEsol's optical part and Born charges on that structure. For fields of 1 MV/cm, the atoms are relaxed at fixed strain under the field's forces on their zero-field Born charges, with the symmetry that the field leaves. Gaps are on a finer mesh through Γ. A hybrid's is for the r²SCAN+rVV10 structure, as PBEsol's gap there plus the hybrid's change from it on a coarse mesh. The dielectric-dependent hybrid is PBE0 with its share of exact exchange set to 1 over PBEsol's mean optical permittivity there.", "definitions": "Permittivities are relative and at fixed strain, for one domain with classical ions at 0 K, and have no part from moving walls, hopping defects or carriers. a, b and c are the conventional axes of the ideal anatase structure, as this cell deforms them. Where it shears them, values along a, b and c are along the three perpendicular directions that lie nearest to them. A mean is a third of the trace. A numerical range is for every force constant being 0.1 eV/Å² stiffer or softer, and a permittivity is given as over a value where a direction that carries a dipole is too flat to resolve. The permittivity between two fields is the change in electric displacement over the change in field, each applied to the relaxed cell. An axis's soft mode is the lowest transverse vibration that gives at least a tenth of the ions' permittivity along it, or else the one that gives most. Where several give about a tenth, a slight change in the forces can change which that is. Even with no strain, a film's plane can split equal vibrations, and so their share. A negative frequency is an imaginary one. A polar distortion is one that allows a polarisation which the ions on their ideal sites wouldn't, and may be only a dopant's off-centring. Shifts are from the nearest ideal sites, less the anions' mean shift. Their polarisation has no part from the electrons, and includes that of the atoms that move around a dopant or vacancy, which isn't ferroelectricity. Space groups hold within 0.012 Å, and coordinations are Hoppe's effective ones. A cell's framework is the bonds of the cations on Ti's sites, up to 1.3 times each one's mean length. The cell counts as its phase while it keeps most of the ideal framework's bonds, gains few others, and keeps roughly its shape, so it may be tilted, distorted, or rebuilt around a dopant.", "known_errors": ["Against measurements, where the first method is judged by marks that were set beforehand. In these checks alone, a cell with any polar distortion counts as having a 1/ε of 0, since none of the measured crystals is ferroelectric.", "1/ε of rutile, anatase, SnO₂ and GeO₂ at room temperature, in r²SCAN+rVV10, PBEsol and the LDA: 7 values are off by a mean 27%, 31% and 21%, or with signs −23%, −31% and −19% (mark 20%). That misses.", "1/ε of rutile, titanates and BaZrO₃ under 50 K, in r²SCAN+rVV10, PBEsol and the LDA: 6 values are off by a mean 32%, 49% and 31%, or with signs −27%, −49% and −2.7% (mark 20%). That misses.", "1/ε between undoped oxides or their axes, in r²SCAN+rVV10, PBEsol and the LDA: 20 changes are off by 23%, 24% and 26% of their mean size (mark 50%); the sign is right in 20, 20 and 20 of 20 (mark 80%). That passes. Scored again afterwards, with each polar cell's own permittivity: 20 changes are off by 24%, 26% and 26% of their mean size; the sign is right in 20, 19 and 20 of 20.", "1/ε with doping or alloying, in rutile, perovskites and MgO, where Al in rutile has only a sign, in r²SCAN+rVV10, PBEsol and the LDA: 7 changes are off by 132%, 122% and 136% of their mean size (mark 50%); the sign is right in 8, 5 and 7 of 10 (mark 80%). That misses. Scored again afterwards, with each polar cell's own permittivity: 7 changes are off by 62%, 72% and 63% of their mean size; the sign is right in 8, 6 and 7 of 10.", "Anatase's soft mode under strain, with no measurement on strained rutile, in r²SCAN+rVV10, PBEsol and the LDA: 3 changes are off by 113%, 121% and 62% of their mean size (mark 50%); the sign is right in 3, 3 and 3 of 3 (mark 100%). That misses.", "SrTiO₃'s permittivity between ±1 MV/cm at room temperature, from a fit that is probably extrapolated, and which of two directions in rutile a field lowers more, in r²SCAN+rVV10, PBEsol and the LDA: 1 value is off by 39%, 54% and 17%, or with signs 39%, 54% and 17% (mark 30%); the sign is right in 1, 1 and 1 of 1 (mark 100%). That misses.", "Undoped oxides' soft modes at room temperature, in r²SCAN+rVV10, PBEsol and the LDA: 11 values are off by a mean 17%, 27% and 15%, or with signs −14%, −27% and −9% (mark 15%). That misses.", "Lattice constants from rutile to RuO₂, IrO₂ and SnO₂, in r²SCAN+rVV10, PBEsol and the LDA: 6 changes are off by 10%, 17% and 16% of their mean size (mark 20%); the sign is right in 6, 6 and 6 of 6 (mark 100%). That passes.", "Undoped oxides' lattice constants at room temperature, in r²SCAN+rVV10, PBEsol and the LDA: 12 values are off by a mean 0.2%, 0.3% and 1.2%, or with signs −0.2%, −0.3% and −1.2% (mark 0.5%). That passes.", "Undoped oxides' optical permittivity, which for the first method is PBEsol's on its structure, in r²SCAN+rVV10, PBEsol and the LDA: 7 values are off by a mean 15%, 16% and 15%, or with signs 15%, 16% and 15% (mark 10%). That misses.", "Undoped oxides' gaps, mostly optical ones, in HSE06, the dielectric-dependent hybrid, r²SCAN+rVV10, PBEsol and the LDA: 18 values are off by a mean 8%, 6%, 29%, 42% and 40%, or with signs −2.6%, 3.0%, −29%, −42% and −40% (mark 10%); 11 changes are off by 38%, 20%, 38%, 48% and 43% of their mean size (mark 50%); the sign is right in 10, 11, 10, 9 and 10 of 11 (mark 80%). That passes.", "A ferroelectric cell's permittivity is that of one frozen domain. So a dopant or strain that makes it more polar can lower it here, and yet raise it at room temperature, by bringing the Curie point nearer. No such permittivity has a check against measurements.", "A finer k-mesh moved a soft mode's force constant by up to 0.1 eV/Å² in rutile, anatase and SrTiO₃, which is about 3% of a permittivity of 100, and 30% of one of 1,000. Equivalent axes can differ by as much. Four cases were repeated whole on finer meshes, which moved their gaps by under 1%.", "In the first 63 repeats in Quantum ESPRESSO, with other potentials, PBEsol's 1/ε differed by a median 3%. Soft crystals differed more: KTaO₃'s permittivity was about 330 here and 2,500 there, and BaO's 109 and 75.", "A doped cell is one arrangement, and not an average over them. So the arrangement, and the cell's shape, can decide the sign of a change, and of a trend with the share.", "The learned potential slightly favours polar forms. Of the first 135 cells that were searched again from another seed, two ended lower, by 1 and 4 meV per formula unit. "], "static_permittivity_normal_to_the_film": {"r²SCAN+rVV10": 23.9, "PBEsol": 25.2, "LDA": 23.8}, "static_permittivity_along_a_b_c": {"r²SCAN+rVV10": [43.0, 43.0, 23.9], "PBEsol": [45.6, 45.6, 25.2], "LDA": [39.4, 39.4, 23.8]}, "mean_static_permittivity": {"r²SCAN+rVV10": 36.6, "PBEsol": 38.8, "LDA": 34.2}, "optical_permittivity_along_a_b_c": {"PBEsol on the r²SCAN+rVV10 structure": [6.41, 6.41, 6.04], "PBEsol": [6.4, 6.4, 6.03], "LDA": [6.42, 6.42, 6.03]}, "normal to the film": {"static_permittivity's_numerical_range": {"r²SCAN+rVV10": [23.7, 24.0], "PBEsol": [25.0, 25.4], "LDA": [23.6, 23.9]}, "permittivity_between_fields_of_±1_MV_per_cm": {"r²SCAN+rVV10": 23.9, "PBEsol": 25.2, "LDA": 23.8}, "polarisation_gained_in_each_field_uC_per_cm2": {"r²SCAN+rVV10": [2.03, 2.03], "PBEsol": [2.14, 2.14], "LDA": [2.02, 2.02]}, "energy_stored_in_each_field_J_per_cm3": {"r²SCAN+rVV10": [1.01, 1.01], "PBEsol": [1.06, 1.06], "LDA": [1.01, 1.01]}}, "soft_mode_along_a_b_c_per_cm": {"r²SCAN+rVV10": [273, 273, 241], "PBEsol": [162, 162, 231], "LDA": [263, 263, 236]}, "its_share_of_the_ions'_permittivity": {"r²SCAN+rVV10": [0.31, 0.31, 0.11], "PBEsol": [0.1, 0.1, 0.12], "LDA": [0.26, 0.26, 0.1]}, "the_cell's_lowest_and_highest_optical_vibration_per_cm": {"PBEsol": [70, 827]}, "gap_eV": {"r²SCAN+rVV10": 2.18, "PBEsol": 1.81, "LDA": 1.77, "HSE06": 3.34, "dielectric-dependent hybrid": 3.23}, "dielectric-dependent_hybrid's_share_of_exact_exchange": 0.159, "space_group": {"r²SCAN+rVV10": "P-42m", "PBEsol": "P-42m", "LDA": "P-42m"}, "a_b_c_A": {"r²SCAN+rVV10": [3.731, 3.731, 9.452], "PBEsol": [3.728, 3.728, 9.486], "LDA": [3.701, 3.701, 9.405]}, "angles_deg": {"r²SCAN+rVV10": [90.0, 90.0, 90.0], "PBEsol": [90.0, 90.0, 90.0], "LDA": [90.0, 90.0, 90.0]}, "volume_per_formula_unit_A3": {"r²SCAN+rVV10": 32.9, "PBEsol": 32.97, "LDA": 32.2}, "mean_polar_shift_of_Ti_along_a_b_c_A": {"r²SCAN+rVV10": [0.0, 0.0, 0.0], "PBEsol": [0.0, 0.0, 0.0], "LDA": [0.0, 0.0, 0.0]}, "as_a_film": {"normal_along_a_b_c": [0.0, 0.0, 1.0], "mean_stress_in_the_plane_GPa": {"r²SCAN+rVV10": 0.0, "PBEsol": 0.0, "LDA": 0.0}, "energy_over_the_stress-free_cell_meV_per_formula_unit": {"r²SCAN+rVV10": 0.0, "PBEsol": 0.0, "LDA": 0.0}}, "what_explains_them_in_r²SCAN+rVV10": {"by_element": {"Ti": {"mean_bond_A": 1.94, "shortest_bond_A": 1.915, "coordination": 5.9, "largest_shift_A": 0.07, "mean_PBEsol_born_charge_along_a_b_c_e": [6.26, 6.26, 5.56]}, "Si": {"mean_bond_A": 1.801, "shortest_bond_A": 1.775, "coordination": 6.0, "largest_shift_A": 0.0, "mean_PBEsol_born_charge_along_a_b_c_e": [4.88, 4.88, 4.4]}, "O": {"largest_shift_A": 0.19, "mean_PBEsol_born_charge_along_a_b_c_e": [-3.04, -3.04, -2.71]}}, "framework's_bonds": {"ideal": 48, "lost": 0, "new": 0}, "valence_edge": {"over_the_mean_potential_at_the_oxygen_cores_eV": 122.77, "elements'_shares": {"O": 0.95, "Ti": 0.05}}, "conduction_edge": {"over_the_mean_potential_at_the_oxygen_cores_eV": 124.96, "elements'_shares": {"Ti": 0.98}}}, "changes": {"from": "anatase TiO₂ with 1 Si for Ti in 8 formula units, stress-free", "1000 over the mean static permittivity": {"r²SCAN+rVV10": 0.0, "PBEsol": -0.1, "LDA": 0.0, "methods_agree_on_the_sign": "too close to tell"}, "the gap, in eV": {"r²SCAN+rVV10": 0.0, "PBEsol": 0.0, "LDA": 0.0, "HSE06": 0.0, "dielectric-dependent hybrid": 0.0, "methods_agree_on_the_sign": "too close to tell"}}, "wholly_in_r²SCAN+rVV10": {"method": "The same structure and force constants, with r²SCAN+rVV10's own optical permittivity and Born charges, from finite fields on a k-mesh of their own. In tests in PBEsol, such meshes made the optical permittivity 2 to 3% too low.", "static_permittivity_along_a_b_c": [41.1, 41.1, 22.8], "optical_permittivity_along_a_b_c": [5.74, 5.74, 5.51]}, "r²SCAN+rVV10_structure": {"cell_A": [[3.731, 3.731, 0.0], [3.731, -3.731, 0.0], [0.0, 0.0, -9.452]], "fractional_positions": {"Ti": "0.0000 0.5000 0.5000; 0.2520 0.2480 0.2573; 0.0000 0.0000 0.0000; 0.2520 0.7520 0.7427; 0.7480 0.2480 0.7427; 0.7480 0.7520 0.2573; 0.5000 0.5000 0.0000", "Si": "0.5000 0.0000 0.5000", "O": "0.0000 0.5000 0.2969; 0.0000 0.5000 0.7031; 0.0000 0.0000 0.7890; 0.5000 0.0000 0.3122; 0.2520 0.2480 0.0455; 0.2601 0.2399 0.4682; 0.5000 0.0000 0.6878; 0.0000 0.0000 0.2110; 0.2601 0.7601 0.5318; 0.2520 0.7520 0.9545; 0.5000 0.5000 0.7890; 0.7399 0.2399 0.5318; 0.7480 0.7520 0.0455; 0.7399 0.7601 0.4682; 0.7480 0.2480 0.9545; 0.5000 0.5000 0.2110"}}, "run_times": ["a search with the learned potential PET-MAD, 2 runs (24 atoms): 47 to 51 s each on 16 vCPUs (AMD EPYC, Intel Xeon).", "PBEsol relaxation in VASP, 4 runs (24 atoms): 120 to 217 s each on 16 vCPUs (AMD EPYC, Intel Xeon).", "PBEsol forces on displaced atoms in VASP, 2 runs (24 atoms): 650 to 1,081 s each on 16 vCPUs (AMD EPYC, Intel Xeon).", "r²SCAN+rVV10 relaxation in VASP, 2 runs (24 atoms): 724 to 920 s each on 16 vCPUs (AMD EPYC).", "PBEsol permittivity and Born charges by perturbation theory in VASP, 3 runs (24 atoms): 608 to 1,566 s each on 16 vCPUs (AMD EPYC, Intel Xeon).", "r²SCAN+rVV10 forces on displaced atoms in VASP, 2 runs (24 atoms): 926 to 1,220 s each on 16 vCPUs (AMD EPYC).", "r²SCAN+rVV10 relaxation under constant forces in VASP (24 atoms): 832 s on 16 vCPUs (AMD EPYC).", "r²SCAN+rVV10 levels on a fine mesh in VASP (24 atoms): 511 s on 16 vCPUs (AMD EPYC).", "PBEsol relaxation under constant forces in VASP (24 atoms): 144 s on 16 vCPUs (AMD EPYC).", "PBEsol levels on a fine mesh in VASP, 3 runs (24 atoms): 163 to 321 s each on 16 vCPUs (AMD EPYC, Intel Xeon).", "LDA relaxation in VASP, 2 runs (24 atoms): 150 to 217 s each on 16 vCPUs (AMD EPYC, Intel Xeon).", "LDA forces on displaced atoms in VASP, 4 runs (24 atoms): 68 to 316 s each on 16 vCPUs (AMD EPYC, Intel Xeon).", "LDA permittivity and Born charges by perturbation theory in VASP (24 atoms): 382 s on 16 vCPUs (AMD EPYC).", "LDA relaxation under constant forces in VASP (24 atoms): 198 s on 16 vCPUs (Intel Xeon).", "LDA levels on a fine mesh in VASP (24 atoms): 157 s on 16 vCPUs (Intel Xeon).", "HSE06 single point in VASP, 2 runs (24 atoms): 437 to 562 s each on 32 vCPUs (AMD EPYC, Intel Xeon).", "dielectric-dependent hybrid single point in VASP (24 atoms): 484 s on 32 vCPUs (Intel Xeon).", "r²SCAN+rVV10 permittivity and Born charges in finite fields in VASP (24 atoms): 1,695 s on 32 vCPUs (AMD EPYC)."]}